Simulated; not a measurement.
{"formula": "AgCrSe2", "space_group": "P6_3/mmc", "property": "band gap and magnetic moments under pressure", "method": {"name": "r²SCAN, from cells of slightly less and more volume with the shape and atoms relaxed, at 0 K", "program": "dft", "known_error": "In our tests of r²SCAN on nine mostly stiff crystals without moments, the gap's dE/d ln V was on average 1.0 eV from the measured one and its dE/dP 7 meV per GPa, though a soft crystal's error per GPa can be many times that, and those tests say nothing of a magnet's slopes."}, "notes": ["The remaining notes are on the crystal's structure and ground state.", "The crystal lies 11 meV per atom above another structure of this formula, a measured one (COD 9012117) in space group R3m.", "r²SCAN can choose the wrong magnetic order, or give one to a crystal that really has none."], "caution": "The crystal's structure or ground state is in some doubt; see the notes after the results.", "values": {"gap_slope_with_pressure_meV_per_GPa": -25.7, "gap_slope_with_log_volume_eV": 1.46, "least_direct_gap_slope_with_log_volume_eV": 3.76, "log_moment_slope_with_log_volume": 0.54, "hydrostatic_bulk_modulus_GPa": 56.8}, "measured": ["Measured on CrAgSe2 (R3m): bulk modulus 57.8 GPa (roughly, at room temperature, from ultrasonic speeds of sound)."], "structure": {"cell": {"a": 3.714, "c": 15.273}, "sites": [["Ag", "2c", "1/3", "2/3", 0.25], ["Cr", "2a", 0, 0, 0], ["Se", "4f", "1/3", "2/3", 0.0879]], "relaxed_in": "r²SCAN", "starting_structure": "a calculated one from the Alexandria database"}, "ground_state": {"method": "r²SCAN", "program": "dft", "energy_above_hull_meV_per_atom": 11, "band_gap_eV": 0.8, "magnetic_order": "antiferromagnetic"}, "notes_on_the_results": {"notes": ["With 2% less and more volume (steps of 0.02 in ln V), and the shape and atoms relaxed, in the same magnetic order, the pressure changes by +1.18 and −1.09 GPa, which is a bulk modulus of 56.8 GPa. Each 1% of volume changes a by 0.46% and c by 0.09%.", "The r²SCAN gap changes by −33 meV when squeezed and by +26 meV when stretched, so dE/d ln V is 1.46 eV and dE/dP is −25.7 meV per GPa.", "The least direct gap changes by −78 meV when squeezed and by +72 meV when stretched, so its dE/d ln V is 3.76 eV and its dE/dP is −66.2 meV per GPa.", "The integral of the spin density's size, which is 0.88 μB per atom, changes by −1.06% when squeezed and by +1.08% when stretched, so d ln m/d ln V is 0.54.", "The remaining notes are on the crystal's structure and ground state.", "Without a U, the gap in r²SCAN of a compound with moments on an open d shell can be several times too narrow."]}, "run_times": {"this_property": ["r²SCAN relaxation in a fixed cell, 5 runs (8 atoms, 300 k-points, spin-polarised): from 5 s (1 step) to 24 s (3 steps) on 16 vCPUs, summing to 66 s.", "r²SCAN single point with band energies, 3 runs (8 atoms, 300 k-points, bands at 26 k-points, spin-polarised): 14 to 31 s each on 4 vCPUs, summing to 60 s.", "Together these used 22 vCPU-minutes."]}}